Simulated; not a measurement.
{"material": "amorphous Ta₀.₈Hf₀.₂O₂.₄ on 4H-SiC", "family": "amorphous insulators on GaN and silicon carbide", "design": {"channel": "4H-SiC", "host": "Ta", "guest": "Hf", "share": 0.2, "nitrogen": 0}, "what": "one cell of amorphous Ta₀.₈Hf₀.₂O₂.₄", "formula": "Hf6Ta24O72", "method": "Quenched from the melt with the learned potential PET-MAD, which also gave the vibrations, and relaxed with its cell in r²SCAN (our DFT code). The gap with vibrations is from one snapshot, so its difference from the gap at rest is noisy. A gap is at Γ. It passes over one filled level for every 20 anions, and up to as many empty ones that are spread over fewer than ten atoms. The optical permittivity is from r²SCAN in VASP.", "check_against_measurements": {"summary": "Barriers for holes were compared with 18 photoemission values from three groups, mostly of simple oxides on GaN. A change of insulator within one group's values was 0.63 eV off, against 1.03 eV for predicting no change, but among the metal oxides alone it was hardly better than predicting no change. Barriers for electrons failed the same check (1.6 eV off, no better than no change), and oxynitrides, the interface's own dipole and the other properties are unchecked.", "properties": {"barrier for holes": {"bar": "missed, with an error in a change of 0.63 eV, where 0.5 was allowed and predicting no change gives 1.03", "least_change_taken_as_resolved": "0.65 eV"}}, "failed": {"barrier for electrons": "an error in a change of 1.63 eV, against a bar of 0.50 and 1.60 for predicting no change"}}, "known_limit": "Against 12 measured cases on GaN and SiC, ten of this method's conduction edges were within about 0.8 eV, as often high as low. MgO's was about 3 eV too low, and that of an oxide of Al and Ti 1.5 eV too high. So a change in the barrier for electrons between insulators was no better than predicting none.", "caveats": ["By our own rule, a cell is partly crystallised if its cations' strongest Bragg peak is over half a perfect crystal's. Glassy ones have 0.15 to 0.4 of it, and some lie between.", "The hybrid's gaps of these glasses can miss those of real films by about 2 eV either way. Silica's is 9.9 eV against a measured 8.9 (Afanas'ev and Stesmans, 2000), and MgO's barriers on GaN are 2.3 eV for holes and 0.1 for electrons, against a measured 1.2 and 2.8 (Supardan and colleagues, 2019)."], "quench_ps": 13.8, "partly_crystallised": false, "density_g_cm3": 7.674, "optical_permittivity_zz": 4.029, "gap_ev": {"r2scan": 3.927, "hse06": 4.991, "dielectric_dependent_pbe0": 5.743, "dielectric_dependent_pbe0_with_vibrations": 5.559}, "cations": {"Hf": {"anions_around": 6.333, "median_bond_angstrom": 2.099}, "Ta": {"anions_around": 5.958, "median_bond_angstrom": 1.972}}, "largest_force_left_ev_angstrom": 0.046, "structure_from_learned_potential": {"lattice_angstrom": [[11.252, 0.0, 0.0], [0.0, 11.252, 0.0], [0.0, 0.0, 11.252]], "sites_fractional": [["Hf", 0.7778, 0.0292, 0.4016], ["Ta", 0.2409, 0.6068, 0.9444], ["O", 0.5145, 0.1809, 0.5102], ["O", 0.6987, 0.7244, 0.6421], ["Ta", 0.9292, 0.1287, 0.6067], ["O", 0.2739, 0.9375, 0.7328], ["O", 0.5706, 0.3901, 0.9785], ["Ta", 0.9334, 0.2359, 0.0424], ["O", 0.8915, 0.9441, 0.5375], ["O", 0.9916, 0.6997, 0.4784], ["Hf", 0.5999, 0.1267, 0.6806], ["O", 0.1492, 0.4908, 0.5477], ["O", 0.953, 0.2425, 0.2149], ["O", 0.0726, 0.8341, 0.7004], ["Ta", 0.0968, 0.9915, 0.7854], ["Ta", 0.4094, 0.111, 0.1093], ["O", 0.6449, 0.5012, 0.7346], ["O", 0.734, 0.8997, 0.0366], ["O", 0.552, 0.093, 0.0255], ["O", 0.6279, 0.2864, 0.7619], ["Ta", 0.0243, 0.2793, 0.3621], ["O", 0.6845, 0.0512, 0.8248], ["O", 0.6535, 0.8935, 0.4311], ["O", 0.6412, 0.3946, 0.5044], ["O", 0.8852, 0.0726, 0.0041], ["O", 0.0806, 0.2013, 0.9779], ["O", 0.7631, 0.7586, 0.2738], ["O", 0.2507, 0.7332, 0.0518], ["Hf", 0.4895, 0.4382, 0.8196], ["O", 0.1571, 0.6425, 0.3217], ["Ta", 0.5625, 0.3016, 0.3926], ["Ta", 0.3176, 0.4443, 0.5295], ["O", 0.0797, 0.9373, 0.3941], ["Ta", 0.2848, 0.1244, 0.6345], ["Ta", 0.1818, 0.8893, 0.0939], ["O", 0.0618, 0.6187, 0.9547], ["O", 0.1066, 0.3781, 0.7895], ["O", 0.2519, 0.8646, 0.2646], ["O", 0.8437, 0.9742, 0.2495], ["Ta", 0.2068, 0.029, 0.3322], ["Ta", 0.717, 0.0577, 0.984], ["O", 0.8778, 0.2757, 0.6894], ["O", 0.1878, 0.1411, 0.7839], ["O", 0.1632, 0.1864, 0.3655], ["Ta", 0.7729, 0.3835, 0.7818], ["O", 0.7369, 0.2053, 0.0968], ["O", 0.417, 0.6931, 0.2539], ["O", 0.9435, 0.0509, 0.7642], ["O", 0.944, 0.5694, 0.2234], ["O", 0.2788, 0.2777, 0.5788], ["Ta", 0.2083, 0.3031, 0.9068], ["O", 0.5473, 0.9641, 0.6043], ["Ta", 0.9245, 0.5486, 0.0128], ["Ta", 0.5728, 0.7995, 0.5715], ["O", 0.3757, 0.0812, 0.2798], ["O", 0.016, 0.8352, 0.1302], ["Ta", 0.2737, 0.7834, 0.6781], ["O", 0.1217, 0.9271, 0.937], ["O", 0.4223, 0.124, 0.718], ["Ta", 0.2977, 0.7213, 0.3622], ["O", 0.8066, 0.5676, 0.4027], ["O", 0.3452, 0.6006, 0.4697], ["O", 0.3119, 0.2165, 0.0368], ["O", 0.9109, 0.1503, 0.4269], ["O", 0.2149, 0.7931, 0.5207], ["O", 0.8568, 0.4895, 0.6531], ["O", 0.1454, 0.0391, 0.1772], ["Hf", 0.7116, 0.5552, 0.5607], ["O", 0.2206, 0.4462, 0.9953], ["Ta", 0.6395, 0.3389, 0.1174], ["O", 0.8264, 0.2891, 0.9124], ["O", 0.4419, 0.8319, 0.4299], ["O", 0.5128, 0.262, 0.203], ["O", 0.4358, 0.7505, 0.6653], ["O", 0.6102, 0.6342, 0.1928], ["O", 0.754, 0.1127, 0.5821], ["O", 0.8388, 0.5139, 0.8779], ["O", 0.2229, 0.6678, 0.7848], ["O", 0.5423, 0.9187, 0.2402], ["O", 0.4137, 0.3757, 0.4032], ["Ta", 0.0168, 0.554, 0.3715], ["Hf", 0.019, 0.4033, 0.637], ["Hf", 0.4954, 0.015, 0.4097], ["O", 0.9482, 0.4107, 0.4515], ["O", 0.9887, 0.4003, 0.0442], ["O", 0.657, 0.4142, 0.2792], ["O", 0.1102, 0.4172, 0.3125], ["O", 0.0497, 0.2474, 0.5591], ["O", 0.8258, 0.6766, 0.0796], ["O", 0.3166, 0.0316, 0.4882], ["Ta", 0.7574, 0.5724, 0.2374], ["Ta", 0.849, 0.8409, 0.1486], ["O", 0.3324, 0.9715, 0.0584], ["O", 0.7741, 0.4569, 0.107], ["Ta", 0.0316, 0.8522, 0.5313], ["O", 0.3539, 0.3226, 0.8315], ["Ta", 0.5694, 0.7677, 0.2986], ["O", 0.5938, 0.6673, 0.4523], ["O", 0.6414, 0.1307, 0.3489], ["O", 0.4003, 0.5686, 0.9017], ["O", 0.0999, 0.0355, 0.6034], ["O", 0.4106, 0.4722, 0.6569]]}, "structure_after_r2scan": {"lattice_angstrom": [[11.157, -0.099, -0.319], [-0.099, 11.261, -0.096], [-0.319, -0.096, 11.319]], "sites_fractional": [["Hf", 0.7757, 0.0254, 0.3971], ["Ta", 0.2449, 0.6049, 0.9443], ["O", 0.5166, 0.1852, 0.5067], ["O", 0.7009, 0.7288, 0.6456], ["Ta", 0.9284, 0.1312, 0.6078], ["O", 0.2798, 0.9332, 0.748], ["O", 0.5676, 0.3866, 0.976], ["Ta", 0.9396, 0.2341, 0.0365], ["O", 0.8936, 0.9471, 0.5338], ["O", 0.9915, 0.7009, 0.4822], ["Hf", 0.6006, 0.1315, 0.6765], ["O", 0.1484, 0.496, 0.5501], ["O", 0.956, 0.2387, 0.2118], ["O", 0.0756, 0.8367, 0.6981], ["Ta", 0.1067, 0.992, 0.7875], ["Ta", 0.413, 0.1068, 0.1123], ["O", 0.6488, 0.5055, 0.7312], ["O", 0.7292, 0.8923, 0.0291], ["O", 0.5511, 0.0797, 0.0308], ["O", 0.6305, 0.2916, 0.7577], ["Ta", 0.0206, 0.2771, 0.363], ["O", 0.6791, 0.0539, 0.8242], ["O", 0.653, 0.8912, 0.4315], ["O", 0.6418, 0.4003, 0.5016], ["O", 0.8846, 0.0698, 0.0049], ["O", 0.084, 0.2059, 0.9715], ["O", 0.7605, 0.759, 0.2742], ["O", 0.2541, 0.7336, 0.051], ["Hf", 0.4931, 0.4468, 0.8174], ["O", 0.1485, 0.6454, 0.3262], ["Ta", 0.5586, 0.3032, 0.3891], ["Ta", 0.3143, 0.4457, 0.5224], ["O", 0.0772, 0.9373, 0.3904], ["Ta", 0.2795, 0.1284, 0.6274], ["Ta", 0.1779, 0.8841, 0.0938], ["O", 0.0643, 0.614, 0.9637], ["O", 0.1134, 0.3817, 0.7902], ["O", 0.2469, 0.864, 0.2649], ["O", 0.8362, 0.9747, 0.2447], ["Ta", 0.2029, 0.0297, 0.3285], ["Ta", 0.7143, 0.0529, 0.9833], ["O", 0.88, 0.2804, 0.6863], ["O", 0.197, 0.1436, 0.784], ["O", 0.1587, 0.1836, 0.3708], ["Ta", 0.7783, 0.3878, 0.7788], ["O", 0.7372, 0.2063, 0.0877], ["O", 0.4077, 0.6889, 0.256], ["O", 0.9527, 0.0545, 0.76], ["O", 0.9405, 0.566, 0.229], ["O", 0.2825, 0.2803, 0.5726], ["Ta", 0.2185, 0.3022, 0.9043], ["O", 0.5504, 0.9671, 0.5987], ["Ta", 0.9285, 0.5496, 0.0258], ["Ta", 0.5716, 0.8009, 0.5725], ["O", 0.3727, 0.0826, 0.2803], ["O", 0.0108, 0.8318, 0.1277], ["Ta", 0.2743, 0.7822, 0.6846], ["O", 0.116, 0.9249, 0.9368], ["O", 0.4238, 0.1227, 0.7096], ["Ta", 0.2951, 0.7229, 0.3643], ["O", 0.808, 0.5701, 0.4049], ["O", 0.3458, 0.6006, 0.467], ["O", 0.3202, 0.2107, 0.0296], ["O", 0.9073, 0.152, 0.4273], ["O", 0.2174, 0.7951, 0.5243], ["O", 0.8616, 0.4949, 0.6563], ["O", 0.1398, 0.0376, 0.1725], ["Hf", 0.7146, 0.5606, 0.5618], ["O", 0.231, 0.4449, 0.9977], ["Ta", 0.6393, 0.336, 0.1151], ["O", 0.8351, 0.2878, 0.9063], ["O", 0.4401, 0.8316, 0.4301], ["O", 0.5133, 0.2572, 0.2008], ["O", 0.4373, 0.7536, 0.6654], ["O", 0.6011, 0.6304, 0.1938], ["O", 0.754, 0.1125, 0.5814], ["O", 0.8391, 0.5128, 0.8871], ["O", 0.2198, 0.6651, 0.7863], ["O", 0.5327, 0.9145, 0.2401], ["O", 0.4105, 0.3758, 0.3987], ["Ta", 0.0128, 0.5535, 0.3811], ["Hf", 0.0216, 0.4055, 0.6379], ["Hf", 0.4938, 0.0156, 0.411], ["O", 0.9428, 0.4057, 0.4525], ["O", 0.9895, 0.4016, 0.0558], ["O", 0.6567, 0.4127, 0.2779], ["O", 0.1115, 0.4169, 0.3282], ["O", 0.0547, 0.2465, 0.5681], ["O", 0.8176, 0.672, 0.0848], ["O", 0.3168, 0.0327, 0.4862], ["Ta", 0.7518, 0.5717, 0.2385], ["Ta", 0.8431, 0.8381, 0.1472], ["O", 0.3268, 0.9682, 0.0629], ["O", 0.7706, 0.4546, 0.1098], ["Ta", 0.0351, 0.8573, 0.5286], ["O", 0.3599, 0.3276, 0.8282], ["Ta", 0.5655, 0.766, 0.2984], ["O", 0.5933, 0.669, 0.4524], ["O", 0.6368, 0.1264, 0.3495], ["O", 0.4048, 0.5729, 0.902], ["O", 0.1085, 0.0327, 0.603], ["O", 0.4091, 0.4756, 0.6536]]}, "run_times": ["r²SCAN and HSE06 on the channel's crystal in our DFT code (8 atoms): 8 s on 16 vCPUs (Intel Xeon).", "melt, quench and vibrations of the glass with PET-MAD, 6 runs (102 atoms): 1,448 to 2,273 s each on 4 vCPUs (AMD EPYC).", "r²SCAN relaxation of the glass in our DFT code, 6 runs (102 atoms): 154 to 651 s each on 16 vCPUs (AMD EPYC, Intel Xeon).", "levels of the glass in our DFT code, once with HSE06 and twice with dielectric-dependent PBE0, 6 runs (102 atoms): 283 to 591 s each on 16 vCPUs (AMD EPYC, Intel Xeon).", "melt and quench of the insulator on the channel with PET-MAD, 10 runs (265 atoms): 803 to 2,076 s each on 16 vCPUs (AMD EPYC, Intel Xeon).", "r²SCAN relaxation of the stack in our DFT code, 10 runs (361 atoms): 167 to 781 s each on 16 vCPUs (AMD EPYC, Intel Xeon)."]}